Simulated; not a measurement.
{"formula": "In3(PO4)2", "space_group": "I-43d", "property": "Raman spectrum", "method": {"name": "harmonic modes at Γ, from force constants, Born charges and Raman tensors by perturbation theory in r²SCAN, with Placzek's formula for a powder's areas at 532 nm and 300 K, off resonance", "program": "The DFT code, with our own scripts for the modes, their symmetries and their areas", "known_error": "In our tests on 40 insulators, half of 110 measured Raman lines were met within 1.4%, and nine in ten within 7%; the line of largest area was the one that is measured strongest in 8 of 10 crystals (whose spectra we took from memory), and no efficiency was set against a measured one."}, "notes": ["Strongest means of largest area. Widths aren't calculated, and a narrow line may stand taller.", "Only a few kinds of bond are examined in naming a mode's motion, so it may also stretch others.", "Stability away from Γ wasn't calculated.", "The remaining notes are on the crystal's structure and ground state.", "The gap in r²SCAN is typically 20 to 30% too narrow, by our tests."], "caution": "Some of these results are doubtful; see the notes after them.", "structure": {"cell": {"a": 11.165}, "sites": [["In", "24d", 0.2558, 0, 0.25], ["P", "16c", 0.0452, 0.0452, 0.0452], ["O", "16c", 0.214, 0.214, 0.214], ["O", "48e", 0.0376, 0.3812, 0.1263]], "relaxed_in": "r²SCAN", "starting_structure": "a measured one from the Crystallography Open Database"}, "values": {"lines_allowed_by_symmetry": 37, "strongest_line_cm-1": 186, "strongest_line_percent_of_area": 25, "strongest_line_efficiency_1e-9_per_cm_per_sr": 200, "total_efficiency_1e-9_per_cm_per_sr": 810, "lines": [{"frequency_cm-1": 38, "symmetry": "T2", "area_percent_of_strongest": null, "kinetic_energy_and_motion": "In 94%"}, {"frequency_cm-1": 60, "symmetry": "T2", "area_percent_of_strongest": 24, "kinetic_energy_and_motion": "In 58%, O 34%"}, {"frequency_cm-1": 82, "symmetry": "T2", "area_percent_of_strongest": 14, "kinetic_energy_and_motion": "In 80%"}, {"frequency_cm-1": 101, "symmetry": "T2", "area_percent_of_strongest": "<1", "kinetic_energy_and_motion": "O 77%, In 16%; turns PO₄ groups"}, {"frequency_cm-1": 104, "symmetry": "E", "area_percent_of_strongest": 2, "kinetic_energy_and_motion": "In 76%, O 17%"}, {"frequency_cm-1": 126, "symmetry": "T2", "area_percent_of_strongest": "<1", "kinetic_energy_and_motion": "In 64%, O 32%"}, {"frequency_cm-1": 131, "symmetry": "T2", "area_percent_of_strongest": 2, "kinetic_energy_and_motion": "O 56%, In 31%"}, {"frequency_cm-1": 131, "symmetry": "E", "area_percent_of_strongest": 26, "kinetic_energy_and_motion": "O 56%, P 26%, In 18%; shifts PO₄ groups"}, {"frequency_cm-1": 137, "symmetry": "A1", "area_percent_of_strongest": 37, "kinetic_energy_and_motion": "O 93%; turns PO₄ groups"}, {"frequency_cm-1": 140, "symmetry": "T2", "area_percent_of_strongest": "<1", "kinetic_energy_and_motion": "In 44%, O 42%"}, {"frequency_cm-1": 172, "symmetry": "E", "area_percent_of_strongest": 11, "kinetic_energy_and_motion": "O 70%, P 25%; shifts PO₄ groups"}, {"frequency_cm-1": 186, "symmetry": "A1", "area_percent_of_strongest": 100, "kinetic_energy_and_motion": "In 52%, O 36%"}, {"frequency_cm-1": 201, "symmetry": "E", "area_percent_of_strongest": 30, "kinetic_energy_and_motion": "In 56%, O 41%"}, {"frequency_cm-1": 284, "symmetry": "T2", "area_percent_of_strongest": 8, "kinetic_energy_and_motion": "O 76%; stretches In–O"}, {"frequency_cm-1": 293, "symmetry": "T2", "area_percent_of_strongest": 2, "kinetic_energy_and_motion": "O 73%, In 18%; stretches In–O"}, {"frequency_cm-1": 300, "symmetry": "T2", "area_percent_of_strongest": "<1", "kinetic_energy_and_motion": "O 82%; turns PO₄ groups"}, {"frequency_cm-1": 308, "symmetry": "E", "area_percent_of_strongest": 4, "kinetic_energy_and_motion": "O 83%, In 16%; turns PO₄ groups"}, {"frequency_cm-1": 316, "symmetry": "E", "area_percent_of_strongest": 4, "kinetic_energy_and_motion": "O 77%, In 18%; stretches In–O"}, {"frequency_cm-1": 323, "symmetry": "A1", "area_percent_of_strongest": 44, "kinetic_energy_and_motion": "In 44%, O 37%, P 20%"}, {"frequency_cm-1": 399, "symmetry": "T2", "area_percent_of_strongest": 4, "kinetic_energy_and_motion": "O 97%; bends PO₄ groups"}, {"frequency_cm-1": 421, "symmetry": "T2", "area_percent_of_strongest": 1, "kinetic_energy_and_motion": "O 97%; bends PO₄ groups"}, {"frequency_cm-1": 428, "symmetry": "E", "area_percent_of_strongest": 4, "kinetic_energy_and_motion": "O 98%; bends PO₄ groups"}, {"frequency_cm-1": 444, "symmetry": "E", "area_percent_of_strongest": 2, "kinetic_energy_and_motion": "O 95%; bends PO₄ groups"}, {"frequency_cm-1": 558, "symmetry": "T2", "area_percent_of_strongest": "<1", "kinetic_energy_and_motion": "O 76%, P 24%; bends PO₄ groups"}, {"frequency_cm-1": 563, "symmetry": "A1", "area_percent_of_strongest": 54, "kinetic_energy_and_motion": "O 78%, P 22%; bends PO₄ groups"}, {"frequency_cm-1": 573, "symmetry": "T2", "area_percent_of_strongest": "<1", "kinetic_energy_and_motion": "O 68%, P 30%; bends PO₄ groups"}, {"frequency_cm-1": 579, "symmetry": "T2", "area_percent_of_strongest": "<1", "kinetic_energy_and_motion": "O 69%, P 29%; bends PO₄ groups"}, {"frequency_cm-1": 584, "symmetry": "E", "area_percent_of_strongest": 1, "kinetic_energy_and_motion": "O 70%, P 28%; bends PO₄ groups"}, {"frequency_cm-1": 603, "symmetry": "E", "area_percent_of_strongest": 3, "kinetic_energy_and_motion": "O 73%, P 24%; bends PO₄ groups"}, {"frequency_cm-1": 897, "symmetry": "T2", "area_percent_of_strongest": 2, "kinetic_energy_and_motion": "O 71%, P 29%; stretches P–O"}, {"frequency_cm-1": 899, "symmetry": "A1", "area_percent_of_strongest": 9, "kinetic_energy_and_motion": "O 67%, P 33%; stretches P–O antisymmetrically"}, {"frequency_cm-1": 994, "symmetry": "A1", "area_percent_of_strongest": 5, "kinetic_energy_and_motion": "O 89%; stretches P–O"}, {"frequency_cm-1": 1000, "symmetry": "T2", "area_percent_of_strongest": "<1", "kinetic_energy_and_motion": "O 85%; stretches P–O"}, {"frequency_cm-1": 1037, "symmetry": "T2", "area_percent_of_strongest": 2, "kinetic_energy_and_motion": "O 61%, P 39%; stretches P–O antisymmetrically"}, {"frequency_cm-1": 1055, "symmetry": "T2", "area_percent_of_strongest": 4, "kinetic_energy_and_motion": "O 60%, P 40%; stretches P–O antisymmetrically"}, {"frequency_cm-1": 1063, "symmetry": "E", "area_percent_of_strongest": "<1", "kinetic_energy_and_motion": "O 60%, P 40%; stretches P–O antisymmetrically"}, {"frequency_cm-1": 1089, "symmetry": "E", "area_percent_of_strongest": "<1", "kinetic_energy_and_motion": "O 59%, P 41%; stretches P–O antisymmetrically"}], "optical_modes_by_where_symmetry_allows_them": {"Raman": "6A1 + 12E", "Raman and infrared": "19T2", "neither Raman nor infrared": "6A2 + 20T1"}, "mean_electronic_permittivity": 3.73}, "ground_state": {"method": "r²SCAN", "program": "dft", "energy_above_hull_meV_per_atom": 0, "magnetic_order": "none"}, "notes_on_the_results": {"notes": ["Its lines under 50 cm⁻¹ aren't counted among the strongest, in the shares or in the efficiencies. They lie close to the laser's own line, and their areas go nearly as the inverse square of an unsure frequency. As calculated, and in percent of the strongest line above 50 cm⁻¹, the area is 33 at 38 cm⁻¹.", "In the vibration at 186 cm⁻¹, with the largest move of an atom taken as 0.1 Å, the first-order changes of length include −0.02 to +0.05 Å for In–O (2.10 to 2.47 Å long, and changing most at 2.47) and −0.14 Å for In–In (2.66 Å long).", "For the three strongest lines above 50 cm⁻¹, the sites with at least 15% of the kinetic energy are: In (52%) and O2 (28%) in the A1 line at 186 cm⁻¹; O2 (67%) and P (22%) in the A1 line at 563 cm⁻¹; In (44%), O2 (22%) and P (20%) in the A1 line at 323 cm⁻¹. An element's sites are numbered in the structure's order.", "The lowest frequency is too near zero to tell whether the crystal would distort, since for such a vibration a real one under 20 cm⁻¹ can't be told from an imaginary one.", "Polar modes are given at their transverse frequencies, with only the Raman area that is scattered within about 15 cm⁻¹ of those. Their longitudinal and oblique waves scatter at other frequencies, up to 1112 cm⁻¹, and are left out of the lines, the total and the shares."]}, "run_times": {"this_property": ["r²SCAN DFPT Γ-point phonons, permittivity and Born charges with their ground state (52 atoms, 3×3×3 k-mesh, further k-points of its own for the field's response): 2.8 min on 16 vCPUs (AMD EPYC).", "r²SCAN DFPT Raman tensors and χ⁽²⁾ with their ground state (52 atoms, 2×2×2 k-mesh, further k-points of its own for the field's response): 2.8 min on 16 vCPUs (Intel Xeon).", "Together these used 89 vCPU-minutes."]}}